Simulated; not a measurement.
{"formula": "CuMn2O6", "space_group": "P-31m", "property": "Bader charges", "method": {"name": "r²SCAN+U+rVV10 (U = 3 eV on Cu and 1.7 eV on Mn), with Bader's analysis of the density", "program": "our DFT code", "known_error": "In our tests on over 100 crystals, our DFT code's and VASP's mean charges of an element differed by 0.01 e in the median, and by about 0.3 e at most, in perchlorates, where our DFT code's match a calculation with all the electrons."}, "notes": ["A Bader charge is not an oxidation state: in a salt it's usually smaller, and in an alloy it also counts how the atoms share the space.", "Our own script averages the atoms' charges, and gives any maximum of the density on a bond between two like atoms of a non-metal or metalloid to those atoms.", "Electrons between the atoms, as in an electride, count as an atom's unless the density has a maximum there.", "The remaining notes are on the crystal's structure and ground state.", "r²SCAN+U+rVV10 can choose the wrong magnetic order, or give one to a crystal that really has none."], "caution": "The crystal's structure or ground state is in some doubt; see the notes after the results.", "structure": {"cell": {"a": 5.019, "c": 4.151}, "sites": [["Cu", "1a", 0, 0, 0], ["Mn", "2c", "1/3", "2/3", 0], ["O", "6k", 0.3453, 0, 0.2281]], "relaxed_in": "r²SCAN+U+rVV10 (U = 3 eV on Cu and 1.7 eV on Mn)", "starting_structure": "a calculated one from the Alexandria database"}, "values": {"mean_charges_e": {"Cu": 1.4, "Mn": 2.0, "O": -0.9}, "mean_basin_volumes_Å3": {"Cu": 7.9, "Mn": 6.8, "O": 11.5}}, "ground_state": {"method": "r²SCAN+U+rVV10", "program": "our DFT code", "energy_above_hull_meV_per_atom": 223, "magnetic_order": "ferrimagnetic"}, "notes_on_the_results": {"notes": ["The remaining notes are on the crystal's structure and ground state.", "The crystal comes out as a metal with its U, which suits insulators: a U favours moments, and an order of charges or orbitals that would open a gap can be missed."]}, "run_times": {"this_property": ["Our DFT code, r²SCAN+U+rVV10 single point with Bader charges (9 atoms, 1,200 k-points, spin-polarised): 23 s on 16 vCPUs (AMD EPYC)."]}}